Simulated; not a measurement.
{"formula": "Pt3TeS8", "space_group": "R-3m", "property": "orbital make-up of the electronic states", "method": {"name": "r²SCAN+rVV10, with Löwdin's projections of the states", "program": "our DFT code", "known_error": "In our tests on 61 crystals, our DFT code and VASP agreed within 0.05 eV on a centre and 1 point on a share nine times in ten, but another choice of orbitals often changes a share by 10 to 60% of itself, and typically moves a centre by 0.1 eV, or by 0.3 for an early metal's d and 0.7 for a metal's p."}, "notes": ["Our DFT code projects the states on free atoms' orbitals, made orthogonal by Löwdin's method, and our own script averages over energy, so counts and shares are approximate.", "A shell's centre is the mean energy of the middle 80% of its filled states, over all its element's atoms, and its marks are the means around their 10% and 90% points. Its count includes its share of the bonds, so a formally empty shell has one too.", "Energies are from the valence-band top, and states are counted down to −12 eV, or −17 for Te 5s, Te 5p and S 3p. A shell may have gaps between its marks, so its centre is a mean and needn't be a level. Weight in a distant band can pull a mark far out, and the centre too.", "The shares of the highest filled and the lowest empty state are means over any states that are degenerate with them. Those within 0.3 eV can differ, since a flatter band nearby can outweigh that state.", "The rest of the states lies in shells that aren't named, such as most elements' outer s, or in no orbital, as between the atoms. Most metals' empty p shells aren't projected on, so their neighbours' counts and shares take in part of that weight.", "These states are calculated without spin–orbit coupling, which would split Pt 5d and Te 5p.", "The remaining notes are on the crystal's structure and ground state.", "Without spin–orbit coupling, a narrow gap in r²SCAN+rVV10 of a compound of Sb, Te, Hg or Tl can be too wide as well as too narrow."], "structure": {"cell": {"a": 7.125, "c": 17.162}, "sites": [["Pt", "9d", 0.5, 0, 0.5], ["Te", "3b", 0, 0, 0.5], ["S", "6c", 0, 0, 0.2389], ["S", "18h", 0.1519, 0.8481, 0.0866]], "relaxed_in": "r²SCAN+rVV10", "starting_structure": "a calculated one from the Alexandria database"}, "values": {"filled_shells": {"Pt 5d": {"electrons_per_atom": 8.2, "centre_eV": -4.78, "lower_mark_eV": -6.8, "upper_mark_eV": -2.4}, "Te 5s": {"electrons_per_atom": 1.9, "centre_eV": -11.77, "lower_mark_eV": -16.0, "upper_mark_eV": -2.0}, "Te 5p": {"electrons_per_atom": 3.0, "centre_eV": null, "lower_mark_eV": null, "upper_mark_eV": -2.7}, "S 3p": {"electrons_per_atom": 4.4, "centre_eV": -3.98, "lower_mark_eV": -6.9, "upper_mark_eV": -1.4}}, "shares_within_0.3_eV_of_the_valence_band_top_percent": {"S 3p": 71, "Pt 5d": 14, "Te 5s": 11, "Te 5p": 1, "the rest": 3}, "shares_within_0.3_eV_of_the_conduction_band_bottom_percent": {"S 3p": 55, "Pt 5d": 33, "Te 5p": 1, "Te 5s": 1, "the rest": 10}, "shares_of_the_highest_filled_state_percent": {"S 3p": 71, "Pt 5d": 15, "Te 5s": 11, "the rest": 3}, "shares_of_the_lowest_empty_state_percent": {"S 3p": 45, "Pt 5d": 40, "Te 5p": 3, "the rest": 13}}, "ground_state": {"method": "r²SCAN+rVV10", "program": "our DFT code", "energy_above_hull_meV_per_atom": 78, "magnetic_order": "none"}, "notes_on_the_results": {"notes": ["Part of Te 5p lies far down, among the s bands, which pull its lower mark down to −13.7 eV, and can pull its centre too, which comes out at −6.21 eV, so neither is given as a value.", "The remaining notes are on the crystal's structure and ground state.", "The crystal's relaxation began in space group C2/m with 12 atoms in the primitive cell, and ended within 0.03 Å of the higher symmetry of space group R-3m."]}, "run_times": {"this_property": ["Our DFT code, r²SCAN+rVV10 single point with density of states (12 atoms, 5×5×5 k-mesh, 10×10×10 k-mesh for the density of states): 35 s on 16 vCPUs (AMD EPYC)."]}}